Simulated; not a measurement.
{"material": "amorphous SiO₂/largely crystalline HfO₂ with an oxide layer of 50% Ca and 50% Sc", "family": "dipole layers between amorphous silica and largely crystalline hafnia", "design": {"dopant": "Sc", "codopant": "Ca", "share": 50}, "added_cations_1e14_per_cm2": {"Ca": 3.63, "Sc": 3.63}, "method": "Learned potentials made this structure. NEP89 quenched the two films, and PET-MAD relaxed them, and then, with every mass set to 25 u, melted the middle of the stack at 5000 K, held it at 3200 K for 4.5 ps, cooled it to 1400 K in 9 ps and then to 100 K, and relaxed it. r²SCAN at 500 eV (PAW, Γ point, dipole correction) then relaxed it for up to 12 steps, towards 0.12 eV/Å. Atoms tagged 0 stayed where the potentials put them, and those tagged 2 moved as one body. The undoped stacks' and crystalline oxides' values were calculated beforehand in the DFT code, with the same PAW files. A threshold shift is the vacuum step of a blank, which is the same stack with a layer of HfO₂, less this stack's.", "check_against_measurements": "This method missed its check: for six elements, differences between mean shifts were 0.32 V off, where 0.25 was allowed and predicting no change gives 0.44. That supports a large change's direction, and not its size. The other quantities are unchecked. No measured shift was compared for Ca. Measured with Sc alone, in other stacks: −0.05 V for a whole film of its oxide, with fixed charge taken out (Adachi et al., ECS Transactions 11(4), 157, 2007).", "limits": "There is no silicon channel, gate metal or fixed charge, and the layer was put at the interface by hand. The potentials have no explicit long-range electrostatics. PET-MAD's energies favour large dipoles more than r²SCAN's do, so it probably exaggerates differences between layers. The slab's free faces can set its gap. The melt's height is fixed by an assumed volume for each oxide, which the added thickness mostly repeats.", "note": "This is one small glass. Its step scatters from glass to glass by 0.6 to 1.2 V, depending on the layer, so only the mean of many is a prediction. A state's shares are as the DFT code divides it among the atoms, and another division would give other shares.", "zero_of_the_shifts": "The blank only adds HfO₂ to HfO₂, which should shift nothing, yet its vacuum step lies 0.26 ± 0.05 V from that of the stack with no layer, for an unknown cause. So the zero of these shifts is unsure by about that much, and those from the blank were mostly more negative than the measured ones.", "threshold_shift_of_all_cells_V": {"mean": -0.496, "standard_error": 0.076, "cells": 128, "mean_from_the_stack_with_no_layer": -0.231}, "r2SCAN": {"vacuum_step_hafnia_less_silica_eV": -1.292, "slab_gap_eV": 3.855, "highest_filled_state_shares": {"O": 0.94, "Si": 0.03, "Hf": 0.0, "Ca": 0.03, "Sc": 0.0}, "lowest_empty_state_shares": {"O": 0.44, "Si": 0.01, "Hf": 0.48, "Ca": 0.03, "Sc": 0.04}, "threshold_shift_V": -0.485, "largest_force_left_eV_per_angstrom": 0.07, "dopants": {"Ca": {"effective_coordination_number": 4.79, "oxygen_bond_angstrom": 2.352, "share_of_its_oxygens_on_Si": 0.63, "share_of_its_oxygens_on_Hf": 0.42}, "Sc": {"effective_coordination_number": 4.38, "oxygen_bond_angstrom": 2.038, "share_of_its_oxygens_on_Si": 0.72, "share_of_its_oxygens_on_Hf": 0.39}}, "Si_O_Si_bridges": 39, "oxygens_on_one_Si": 18, "O_O_bonds": 0}, "structure_from_the_learned_potentials": {"cell_angstrom": [10.5, 10.5, 29.0], "elements": "O O Si O Si Si Si O O O O Si O O O O O O O Si O Si O Si O Si Si O O Si O Si O O O O O Si O O Si O Si Si O O Si O O O O Si Si O O O Si O Si O O O O O O O O Si O Si Si O O O O O Hf O O Hf Hf Hf O O Hf O O O O O Hf O O Hf Hf Hf Hf O O O O O Hf O Hf O O O Hf O O O O O O O Hf Hf Hf Hf Hf O Hf Hf O O O O O O Hf O O Hf O O O Hf O O Hf O O O O Ca Sc O Sc Sc Sc O O O O O O O O Ca Ca Ca", "tags": "101011100100100101101010100100100100001110111010000001001110011101100010112121111111211222211212121111211221211222221111112121111111211112211111111111111111111111", "positions_angstrom": [[6.051, 10.488, 10.984], [4.858, 1.587, 7.657], [4.779, 6.591, 9.555], [4.294, 5.002, 6.736], [3.236, 0.878, 13.969], [7.119, 9.981, 12.08], [6.508, 8.49, 16.147], [9.667, 4.363, 6.14], [8.791, 8.791, 8.283], [3.979, 1.407, 10.001], [9.619, 6.216, 7.803], [8.195, 3.984, 6.761], [6.611, 2.243, 9.789], [8.882, 0.385, 5.189], [7.023, 5.058, 6.405], [9.846, 9.695, 13.887], [2.601, 3.229, 5.924], [6.843, 8.436, 12.715], [8.652, 9.76, 11.519], [2.325, 1.642, 6.025], [2.043, 0.229, 14.942], [7.65, 1.052, 6.034], [4.5, 7.308, 13.307], [9.894, 7.629, 8.54], [0.544, 8.829, 11.792], [5.708, 5.776, 6.992], [1.197, 8.036, 6.264], [2.928, 4.726, 12.684], [0.794, 8.129, 7.861], [0.125, 5.529, 6.71], [5.457, 7.356, 10.815], [8.999, 10.402, 8.289], [2.305, 1.253, 7.628], [7.375, 9.642, 15.479], [0.942, 1.291, 5.282], [7.701, 0.554, 7.586], [5.988, 5.991, 8.58], [3.509, 1.893, 8.535], [1.5, 4.035, 10.545], [9.894, 7.249, 10.104], [5.463, 1.541, 10.769], [0.524, 9.231, 5.411], [0.049, 7.276, 11.571], [5.853, 7.114, 12.405], [2.852, 2.499, 13.864], [8.339, 3.732, 8.358], [1.971, 3.86, 13.777], [3.242, 3.494, 8.544], [4.696, 9.592, 7.101], [5.389, 7.23, 6.331], [7.774, 2.646, 5.982], [4.857, 0.524, 6.399], [4.173, 8.086, 7.008], [8.872, 3.276, 10.915], [3.883, 7.493, 8.502], [3.593, 0.827, 5.416], [8.176, 2.583, 9.591], [6.555, 5.703, 12.73], [2.407, 5.171, 11.168], [1.544, 5.079, 7.37], [6.196, 0.616, 5.501], [3.372, 0.029, 12.655], [9.078, 1.129, 9.465], [5.334, 2.434, 12.064], [0.556, 6.672, 5.643], [0.278, 0.923, 12.01], [7.514, 2.995, 14.689], [10.387, 0.167, 5.769], [2.803, 8.039, 6.148], [2.924, 4.26, 7.139], [10.054, 10.064, 12.307], [10.269, 0.291, 7.379], [5.132, 2.71, 20.167], [8.504, 1.066, 20.991], [6.069, 4.528, 21.988], [6.973, 8.004, 17.657], [1.794, 6.274, 22.964], [2.85, 8.016, 19.332], [2.943, 4.46, 19.186], [1.436, 6.413, 19.25], [8.97, 3.024, 16.09], [0.613, 6.252, 15.897], [9.95, 1.329, 15.819], [8.454, 7.963, 20.946], [9.479, 1.025, 22.742], [7.652, 4.352, 17.297], [0.332, 0.96, 19.495], [6.067, 1.027, 21.995], [8.265, 2.775, 23.089], [3.124, 8.026, 22.926], [6.957, 6.28, 21.369], [2.063, 6.102, 17.339], [7.553, 6.206, 19.24], [1.794, 9.771, 22.968], [4.024, 8.043, 21.056], [6.958, 2.776, 21.37], [1.41, 2.741, 19.206], [8.263, 6.27, 23.085], [7.447, 1.66, 17.183], [0.475, 4.566, 19.732], [3.706, 5.598, 10.286], [9.524, 9.808, 17.77], [9.481, 4.526, 22.729], [9.951, 6.278, 18.039], [3.382, 4.346, 17.172], [3.12, 1.024, 22.915], [0.042, 2.768, 22.026], [4.624, 2.696, 16.943], [6.957, 9.778, 21.373], [8.482, 4.619, 21.004], [4.982, 6.298, 20.575], [8.263, 9.772, 23.095], [0.042, 6.273, 22.029], [0.041, 9.771, 22.037], [6.067, 8.027, 21.996], [0.754, 4.521, 23.802], [3.999, 4.556, 21.008], [3.999, 0.988, 21.02], [8.783, 8.159, 18.867], [9.066, 4.64, 19.031], [6.123, 2.974, 18.177], [4.632, 0.937, 14.875], [9.479, 8.026, 22.738], [0.264, 10.038, 15.839], [3.122, 4.527, 22.914], [0.281, 8.135, 19.555], [2.955, 0.962, 19.206], [2.554, 9.818, 21.134], [7.685, 2.83, 19.492], [1.523, 6.548, 11.5], [6.495, 5.983, 17.277], [5.008, 9.77, 20.503], [0.754, 1.026, 23.811], [8.858, 0.976, 18.84], [4.902, 8.58, 16.14], [5.285, 4.809, 18.332], [2.502, 6.194, 21.089], [1.793, 2.773, 22.962], [0.753, 8.02, 23.81], [7.668, 9.856, 19.447], [1.549, 9.749, 19.246], [9.774, 4.789, 15.414], [1.673, 9.763, 17.297], [2.591, 2.763, 21.084], [2.024, 2.836, 17.362], [8.598, 4.58, 13.081], [6.649, 1.076, 14.978], [0.488, 3.691, 13.137], [8.594, 8.079, 14.278], [3.84, 7.151, 15.216], [0.25, 2.742, 11.346], [7.236, 0.535, 13.252], [9.809, 2.921, 18.11], [9.959, 7.94, 15.742], [9.564, 6.818, 12.778], [4.773, 5.555, 16.019], [7.046, 7.078, 15.408], [1.933, 7.385, 14.787], [2.108, 4.648, 15.2], [2.665, 8.536, 12.645], [5.149, 3.946, 13.473], [3.305, 0.815, 16.87]]}, "structure_after_r2SCAN": {"cell_angstrom": [10.5, 10.5, 29.0], "elements": "O O Si O Si Si Si O O O O Si O O O O O O O Si O Si O Si O Si Si O O Si O Si O O O O O Si O O Si O Si Si O O Si O O O O Si Si O O O Si O Si O O O O O O O O Si O Si Si O O O O O Hf O O Hf Hf Hf O O Hf O O O O O Hf O O Hf Hf Hf Hf O O O O O Hf O Hf O O O Hf O O O O O O O Hf Hf Hf Hf Hf O Hf Hf O O O O O O Hf O O Hf O O O Hf O O Hf O O O O Ca Sc O Sc Sc Sc O O O O O O O O Ca Ca Ca", "tags": "101011100100100101101010100100100100001110111010000001001110011101100010112121111111211222211212121111211221211222221111112121111111211112211111111111111111111111", "positions_angstrom": [[6.092, 10.487, 10.871], [4.858, 1.587, 7.657], [4.787, 6.594, 9.531], [4.294, 5.002, 6.736], [3.288, 0.846, 13.776], [7.216, 9.993, 11.913], [6.488, 8.551, 15.95], [9.667, 4.363, 6.14], [8.791, 8.791, 8.283], [3.985, 1.429, 10.001], [9.619, 6.216, 7.803], [8.195, 3.984, 6.761], [6.6, 2.288, 9.79], [8.882, 0.385, 5.189], [7.023, 5.058, 6.405], [9.848, 9.728, 13.71], [2.601, 3.229, 5.924], [6.92, 8.467, 12.578], [8.732, 9.727, 11.316], [2.325, 1.642, 6.025], [2.069, 0.197, 14.708], [7.65, 1.052, 6.034], [4.567, 7.343, 13.228], [9.894, 7.629, 8.54], [0.618, 8.802, 11.69], [5.708, 5.776, 6.992], [1.197, 8.036, 6.264], [2.965, 4.676, 12.57], [0.794, 8.129, 7.861], [0.125, 5.529, 6.71], [5.434, 7.425, 10.754], [8.999, 10.402, 8.289], [2.305, 1.253, 7.628], [7.366, 9.692, 15.281], [0.942, 1.291, 5.282], [7.701, 0.554, 7.586], [5.988, 5.991, 8.58], [3.509, 1.893, 8.535], [1.499, 4.023, 10.44], [9.882, 7.22, 10.09], [5.472, 1.54, 10.761], [0.524, 9.231, 5.411], [0.104, 7.255, 11.521], [5.903, 7.162, 12.314], [2.903, 2.469, 13.771], [8.339, 3.732, 8.358], [2.009, 3.809, 13.647], [3.242, 3.494, 8.544], [4.696, 9.592, 7.101], [5.389, 7.23, 6.331], [7.774, 2.646, 5.982], [4.857, 0.524, 6.399], [4.173, 8.086, 7.008], [8.872, 3.299, 10.892], [3.883, 7.493, 8.502], [3.593, 0.827, 5.416], [8.165, 2.599, 9.581], [6.607, 5.746, 12.582], [2.426, 5.134, 11.078], [1.544, 5.079, 7.37], [6.196, 0.616, 5.501], [3.433, 0.033, 12.443], [9.08, 1.163, 9.442], [5.363, 2.383, 12.094], [0.556, 6.672, 5.643], [0.381, 0.882, 11.809], [7.516, 3.058, 14.475], [10.387, 0.167, 5.769], [2.803, 8.039, 6.148], [2.924, 4.26, 7.139], [10.119, 10.051, 12.138], [10.269, 0.291, 7.379], [5.123, 2.773, 19.902], [8.49, 1.14, 20.73], [6.061, 4.594, 21.722], [6.99, 8.062, 17.442], [1.786, 6.34, 22.698], [2.856, 8.076, 19.074], [2.921, 4.556, 18.925], [1.449, 6.478, 18.986], [8.986, 3.069, 15.854], [0.621, 6.301, 15.639], [9.977, 1.383, 15.586], [8.445, 8.021, 20.682], [9.472, 1.092, 22.476], [7.636, 4.412, 17.03], [0.327, 1.024, 19.252], [6.06, 1.094, 21.729], [8.258, 2.842, 22.823], [3.116, 8.092, 22.66], [6.949, 6.346, 21.103], [2.096, 6.208, 17.061], [7.544, 6.242, 18.988], [1.787, 9.838, 22.702], [4.02, 8.11, 20.797], [6.95, 2.843, 21.104], [1.404, 2.797, 18.97], [8.256, 6.336, 22.819], [7.462, 1.71, 16.931], [0.469, 4.626, 19.495], [3.745, 5.572, 10.24], [9.536, 9.874, 17.53], [9.473, 4.592, 22.463], [9.962, 6.34, 17.817], [3.377, 4.391, 16.927], [3.112, 1.09, 22.649], [0.035, 2.834, 21.76], [4.642, 2.762, 16.652], [6.95, 9.844, 21.107], [8.475, 4.675, 20.746], [4.98, 6.367, 20.307], [8.255, 9.838, 22.829], [0.034, 6.34, 21.763], [0.034, 9.838, 21.772], [6.059, 8.094, 21.73], [0.747, 4.587, 23.536], [3.993, 4.631, 20.743], [3.998, 1.054, 20.765], [8.806, 8.223, 18.613], [9.073, 4.7, 18.783], [6.124, 3.037, 17.906], [4.673, 0.858, 14.692], [9.472, 8.092, 22.472], [0.283, 10.087, 15.623], [3.114, 4.594, 22.648], [0.291, 8.199, 19.32], [2.957, 1.016, 18.961], [2.566, 9.877, 20.882], [7.675, 2.903, 19.23], [1.561, 6.515, 11.403], [6.487, 6.038, 17.051], [5.012, 9.838, 20.232], [0.746, 1.092, 23.545], [8.857, 1.034, 18.584], [4.885, 8.612, 15.987], [5.273, 4.855, 18.091], [2.502, 6.265, 20.832], [1.785, 2.839, 22.696], [0.745, 8.086, 23.544], [7.674, 9.921, 19.194], [1.55, 9.811, 19.012], [9.78, 4.832, 15.197], [1.688, 9.81, 17.073], [2.587, 2.832, 20.822], [2.038, 2.868, 17.138], [8.623, 4.613, 12.911], [6.676, 1.114, 14.735], [0.53, 3.623, 13.016], [8.6, 8.114, 14.134], [3.785, 7.197, 15.085], [0.258, 2.719, 11.224], [7.409, 0.573, 13.049], [9.808, 2.982, 17.867], [9.976, 7.992, 15.576], [9.631, 6.817, 12.737], [4.781, 5.582, 15.762], [7.03, 7.139, 15.207], [1.91, 7.38, 14.486], [2.122, 4.644, 15.042], [2.798, 8.521, 12.355], [5.223, 4.027, 13.412], [3.325, 0.859, 16.644]]}, "run_times": ["melt and quench of 2 cells with the learned potential PET-MAD, 64 runs (162 atoms): 2,606 to 8,072 s each on 4 vCPUs (AMD EPYC, Intel Xeon).", "r²SCAN relaxation, 128 runs (162 atoms): 84 to 991 s each on 16 vCPUs (AMD EPYC, Intel Xeon).", "HSE06 single point, 4 runs (162 atoms): 425 to 813 s each on 16 vCPUs (AMD EPYC, Intel Xeon)."]}